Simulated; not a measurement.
{"formula": "Al4V2O9", "space_group": "P-3c1", "property": "refractive index and optical absorption", "method": {"name": "r²SCAN+U by independent particles, moved to HSE06's gap, without excitons, local fields, phonons or spin–orbit coupling", "program": "dft", "known_error": "We have no test on magnets, and in our tests on 54 other crystals with direct gaps over 1.2 eV, it missed the refractive index measured below the gap by 3% on average."}, "notes": ["The onsets share the error of HSE06's gap. In our tests on seven magnetic oxides of Ti or V, HSE06's gap was 0.9 to 2.2 eV wider than the measured one.", "The remaining notes are on the crystal's structure and ground state.", "In our tests on oxides, the gap in r²SCAN with a U missed measured ones by 0.5 eV on average, and was about as often too wide as too narrow.", "r²SCAN+U can choose the wrong magnetic order, or give one to a crystal that really has none."], "caution": "Some of these results are doubtful; see the notes after them.", "values": {"refractive_index_at_long_wavelengths": 1.88, "electronic_permittivity": 3.53, "refractive_index_at_589_nm": 1.91, "refractive_index_at_589_nm_by_polarisation": {"across c": 1.92, "along c": 1.88}, "birefringence_at_long_wavelengths": 0.034, "birefringence_at_589_nm": 0.039, "abbe_number": null, "onset_of_direct_absorption_at_1_per_μm_eV": 2.89, "onset_above_band_gap_eV": 0.26, "onset_of_direct_absorption_at_10_per_μm_eV": 5.57, "direct_absorption_at_589_nm_per_μm": 0, "efficiency_of_an_ideal_solar_cell_0.5_μm_thick_by_direct_absorption_percent": 2.2}, "structure": {"cell": {"a": 4.873, "c": 13.247}, "sites": [["Al", "4d", "1/3", "2/3", 0.018], ["Al", "4d", "1/3", "2/3", 0.3158], ["V", "4c", 0, 0, 0.1458], ["O", "6f", 0.3191, 0, 0.25], ["O", "12g", 0.027, 0.3766, 0.9185]], "relaxed_in": "r²SCAN+U (U = 1 eV on V)", "starting_structure": "a calculated one from the Alexandria database"}, "ground_state": {"method": "r²SCAN+U", "program": "dft", "energy_above_hull_meV_per_atom": 36, "magnetic_order": "antiferromagnetic"}, "notes_on_the_results": {"notes": ["Every transition is moved up by 1.51 eV, which makes the least direct gap 2.63 eV, as in HSE06. That is also its band gap.", "The transition across r²SCAN+U's least direct gap is forbidden or nearly so: its Kane energy 2|p|²/m is under 0.01 eV. No transition at that point up to 3.0 eV higher has a mean Kane energy of 1 eV.", "Some polarisation reaches 1 per μm at 2.86 eV, but from 3.00 to 3.81 eV none does, and only at 4.99 eV do they all. By axis, it is first reached at 2.87 eV across c and 4.94 eV along c. In between, the strongest absorption falls back to 0.01 per μm, at 3.48 eV.", "Up to 10 eV, the mean ε₂, smoothed, has peaks of 0.15 at 4.0 eV, 1.0 at 6.9 eV, 4.4 at 8.1 eV and 5.5 at 9.0 eV.", "The mean index rises by 0.0238 from 656 to 486 nm, for an Abbe number of 38.0, which doesn't count, since the crystal absorbs at or near those wavelengths.", "Sunlight (AM1.5G) offers 4.7 mA/cm² above the band gap of 2.63 eV, of which a film 500 nm thick on a mirror, with no reflection at its front, absorbs 1.1. With only the radiative loss of a perfect absorber with that gap, a film's efficiency would be 2.2%. That is as uncertain as the absorption near the edge.", "The shift exceeds the gap that it corrects, so the strength of the absorption near the edge is uncertain. Where that absorption is strong, the index is uncertain too, even at long wavelengths. In a magnet one shift for all transitions is crude, and those within an ion's own shell, which colour many such crystals, are missing.", "The order of its spins splits polarisations that the given structure makes alike, so the spread of the onsets is unsure, and the birefringence may owe something to that order.", "A weaker band lies below the main absorption, and the onset at 1 per μm may be either's."]}, "run_times": {"this_property": ["HSE06 single point with band energies (60 atoms, 18 k-points, bands at 2 k-points, spin-polarised): 78 s on 32 vCPUs (AMD EPYC).", "r²SCAN+U single point with independent-particle optics, 2 runs (60 atoms, 72 k-points, spin-polarised): 53 s (1 k-point for the optics, 111 empty bands) and 59 min (178 empty bands) on 16 vCPUs (AMD EPYC).", "Together these used 17 vCPU-hours."]}}